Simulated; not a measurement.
{"formula": "NbCo3", "space_group": "P6_3mc", "property": "relaxed structure and ground state", "method": {"name": "PBE+D3", "program": "dft", "in_general": "The crystal is relaxed with density functional theory in a plane-wave PAW code, using PBE+D3, with spin. That is PBE, a GGA functional, with the D3(BJ) correction for dispersion forces. DFT starts from a learned potential's guess (PET-MAD or PET-OMat) where that lies near the starting structure, and from the starting structure too where the guess goes far. A few collinear magnetic orders are tried wherever a moment survives, and the relaxation keeps the starting symmetry unless such an order lowers it. All this is at 0 K, for perfectly ordered crystals, without zero-point energy, spin–orbit coupling or a Hubbard U.", "caveats": ["The real crystal is a Laves phase of the MgNi₂ type, with Co on a quarter of the Nb sites. This is an ordered model of it."]}, "structure": {"cell": {"a": 4.66, "c": 15.268}, "sites": [["Nb", "2a", 0, 0, 0], ["Nb", "2a", 0, 0, 0.1886], ["Nb", "2b", "1/3", "2/3", 0.2702], ["Co", "2b", "1/3", "2/3", 0.4495], ["Co", "2b", "1/3", "2/3", 0.7245], ["Co", "2b", "1/3", "2/3", 0.9727], ["Co", "6c", 0.1648, 0.8352, 0.8504], ["Co", "6c", 0.4998, 0.5002, 0.599]], "relaxed_in": "PBE+D3", "starting_structure": "a calculated one from the Materials Project", "before_relaxation": {"space_group": "P6_3mc", "cell": {"a": 4.72, "c": 15.472}, "sites": [["Nb", "2a", 0, 0, 0], ["Nb", "2a", 0, 0, 0.19], ["Nb", "2b", "1/3", "2/3", 0.2693], ["Co", "2b", "1/3", "2/3", 0.4484], ["Co", "2b", "1/3", "2/3", 0.7239], ["Co", "2b", "1/3", "2/3", 0.9725], ["Co", "6c", 0.1648, 0.8352, 0.8505], ["Co", "6c", 0.4997, 0.5003, 0.5988]]}}, "values": {"volume_Å3_per_atom": 11.96, "density_g_per_cm3": 9.36, "formation_energy_eV_per_atom": -0.122, "band_gap_eV": 0.0, "magnetic_order": "ferromagnetic", "net_spin_moment_μB_per_formula_unit": 1.93, "largest_atomic_spin_moment_μB": 1.38}, "notes_on_the_results": {"notes": ["Relaxed NbCo₃: space group P6_3mc, 24 atoms in the primitive cell, 11.96 Å³ per atom, 9.36 g/cm³", "Neighbours: Nb1 has 15 Co at 2.64 to 2.80 Å and 1 Nb at 2.88 Å. Nb2 has 12 Co (6 at 2.70, 3 at 2.75 and 3 at 2.80 Å) and 4 Nb (1 at 2.88 and 3 at 2.96 Å). Nb3 has 13 Co at 2.63 to 2.94 Å and 3 Nb at 2.96 Å. Co1 has 12 Co (3 at 2.65, 3 at 2.71 and 6 at 2.78 Å) and 4 Nb (1 at 2.74 and 3 at 2.80 Å). Co2 has 6 Co (3 at 2.34 and 3 at 2.35 Å) and 6 Nb (3 at 2.75 and 3 at 2.78 Å) [icosahedron]. Co3 has 9 Co (3 at 2.31, 3 at 2.35 and 3 at 2.71 Å) and 3 Nb at 2.72 Å [icosahedron]. Co4 has 8 Co (6 at 2.30 to 2.36 and 2 at 2.78 Å) and 4 Nb (2 at 2.63, 1 at 2.64 and 1 at 2.80 Å) [icosahedron]. Co5 has 7 Co (6 at 2.33 to 2.35 and 1 at 2.65 Å) and 5 Nb (2 at 2.70, 2 at 2.78 and 1 at 2.94 Å) [icosahedron].", "Formation energy: −0.122 eV per atom, from bcc Nb (space group Im-3m) and ferromagnetic hcp Co (space group P6_3/mmc).", "Magnetism: undecided, since the lowest states are too close to rank with confidence. One has opposed spins and no net moment, and the results here are for another, which is ferromagnetic, with a net moment of 1.93 μB per formula unit (μ₀M = 0.471 T). The moments within atomic spheres, whose radii are about 0.4 of each atom's shortest bond and so grow with it, are Nb1 −0.17, Nb2 −0.16, Nb3 −0.21, Co1 1.38, Co2 0.64, Co3 0.91, Co4 0.63, Co5 0.67 μB.", "This is the lowest state found from 89 collinear starts. On the structure relaxed from parallel spins, rougher runs with fewer k-points give the states these energies in meV per Co, by the share of Co2–Co5 pairs that are opposed: parallel, 0; half at 2.34 Å, +1.7; all at 2.34 Å, +4.1; no moments, +29. With each relaxed and with the full k-points, the best other state lies 1.3 meV per Co higher.", "Band gap (PBE+D3): none, so it is a metal. The density of states at the Fermi level, averaged over about 0.1 eV, is 1.39 per eV per atom. Its spin polarisation is 46%, in favour of the minority spin."]}, "run_times": {"this_calculation": ["The learned potential PET-OMat, first guess at the structure, which DFT may not use (24 atoms): 7 s on 4 vCPUs (Intel Xeon).", "PBE+D3 single point, 3 runs (24 atoms): from 55 s (50 k-points, spin-polarised) to 76 s (192 k-points, spin-polarised, light settings) on 4 vCPUs, summing to 3.4 min.", "PBE+D3 single point, 3 runs (spin-polarised): from 20 s (24 atoms, 256 k-points, light settings) to 95 s (48 atoms, 242 k-points) on 16 vCPUs (AMD EPYC), summing to 3.5 min.", "PBE+D3 relaxation, 2 runs (spin-polarised): 37 s (24 atoms, 192 k-points, 6 steps) and 2.8 min (48 atoms, 242 k-points, 4 steps) on 16 vCPUs (AMD EPYC).", "PBE+D3 single point, 63 runs (24 atoms, 192 k-points, spin-polarised, light settings): 56 s to 32 min each on 16 vCPUs, summing to 5.4 h.", "PBE+D3 single point, 8 runs (24 atoms, 192 k-points, spin-polarised, light settings): 2.8 to 8.9 min each on 4 vCPUs, summing to 50 min.", "PBE+D3 single point, 16 runs (spin-polarised, light settings): from 3.4 min to 16 min (both of those: 24 atoms, 192 k-points) on 32 vCPUs, summing to 2.2 h.", "PBE+D3 single point, with its SCF unconverged, 3 runs (24 atoms, 192 k-points, spin-polarised, light settings): 12 to 17 min each on 4 vCPUs (Intel Xeon), summing to 41 min.", "PBE+D3 single point, with its SCF unconverged, 3 runs (24 atoms, 192 k-points, spin-polarised, light settings): 4.5 to 15 min each on 16 vCPUs, summing to 26 min.", "PBE+D3 single point with band energies (24 atoms, 484 k-points, bands at 90 k-points, spin-polarised): 80 s on 16 vCPUs (AMD EPYC).", "s-dftd3, D3 dispersion energies at several volumes (24 atoms): 2 s on 4 vCPUs (AMD EPYC).", "Together these used 173 vCPU-hours."]}}